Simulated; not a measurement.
{"formula": "Ag4BiF10", "space_group": "I4/m", "property": "band gap", "method": {"name": "HSE06, without phonons or spin–orbit coupling", "program": "dft", "known_error": "In our tests HSE06 and r²SCAN disagreed on which magnets are half-metals, as on Co₂MnSi and Co₂FeSi, and we have no test of one spin's gap against measurement."}, "notes": ["HSE06 exaggerates a metal's splitting of the spins, and can make a half-metal of one that really has no such gap, or no moments.", "The calculation keeps the crystal's symmetry, so it could miss a gap that needs orbitals or charges to order, or atoms to pair.", "The remaining notes are on the crystal's structure and ground state.", "Without a U, r²SCAN can turn an insulating oxide or halide with moments into a metal.", "r²SCAN can give a metal moments that are too large, or that the real one lacks, and can choose the wrong order."], "values": {"band_gap_eV": 0.0, "gap_of_one_spin_eV": 5.3, "sizes_of_the_largest_moments_within_atomic_spheres_μB": {"Ag": 0.5, "F": 0.19}}, "structure": {"cell": {"a": 8.682, "c": 5.5}, "sites": [["Ag", "8h", 0.1967, 0.4066, 0], ["Bi", "2a", 0, 0, 0], ["F", "4d", 0, 0.5, 0.25], ["F", "16i", 0.1193, 0.1808, 0.2524]], "relaxed_in": "r²SCAN", "starting_structure": "a calculated one from the Alexandria database"}, "ground_state": {"method": "r²SCAN", "program": "dft", "energy_above_hull_meV_per_atom": 66, "band_gap_eV": 0.0, "band_gap_with_spin_orbit_eV": 0.0, "magnetic_order": "ferromagnetic"}, "notes_on_the_results": {"notes": ["The valence and conduction bands overlap, by at least 0.26 eV.", "It is a half-metal in HSE06: the majority spin has a gap of 5.30 eV, with the Fermi level about 1.0 eV above the gap's lower edge.", "In r²SCAN it is a half-metal too."]}, "run_times": {"this_property": ["HSE06 single point with band energies, 2 runs (15 atoms, 81 k-points, bands at 11 k-points, spin-polarised): 75 to 87 s each on 16 vCPUs (AMD EPYC).", "PBEsol+U single point, 2 runs (15 atoms, 3×3×3 k-mesh, spin-polarised): 6 to 7 s each on 4 vCPUs (AMD EPYC).", "PBEsol+U search for the lowest filling of the orbitals (15 atoms, 3×3×3 k-mesh, spin-polarised, light settings): 36 s on 4 vCPUs (AMD EPYC).", "Together these used 46 vCPU-minutes."]}}